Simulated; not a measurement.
{"formula": "CoCO3", "space_group": "R-3c", "property": "relaxed structure and ground state", "method": {"name": "PBEsol", "program": "dft", "in_general": "The crystal is relaxed with density functional theory in a plane-wave PAW code, using PBEsol, a GGA functional, with spin. DFT starts from a learned potential's guess (PET-MAD or PET-OMat) where that lies near the starting structure, and from the starting structure too where the guess goes far. A few collinear magnetic orders are tried wherever a moment survives, and the relaxation keeps the starting symmetry unless such an order lowers it. All this is at 0 K, for perfectly ordered crystals, without zero-point energy, spin–orbit coupling, a Hubbard U or long-range dispersion forces.", "caveats": ["The ground state's runs didn't search the filling of the open d or f shell, so a state of lower energy, perhaps with a gap, may have been missed."]}, "values": {"volume_Å3_per_atom": 8.98, "density_g_per_cm3": 4.4, "formation_energy_eV_per_atom": -1.124, "band_gap_eV": 0.0, "magnetic_order": "antiferromagnetic", "net_spin_moment_μB_per_formula_unit": 0.0, "largest_atomic_spin_moment_μB": 2.42}, "structure": {"cell": {"a": 4.614, "c": 14.618}, "sites": [["Co", "6b", 0, 0, 0], ["C", "6a", 0, 0, 0.25], ["O", "18e", 0.2797, 0, 0.25]], "relaxed_in": "PBEsol", "starting_structure": "a measured one from the Crystallography Open Database", "before_relaxation": {"space_group": "R-3c", "cell": {"a": 4.662, "c": 14.963}, "sites": [["Co", "6b", 0, 0, 0], ["C", "6a", 0, 0, 0.25], ["O", "18e", 0.2766, 0, 0.25]]}}, "measured": ["Measured at an unlisted temperature: a = 4.662 Å and c = 14.963 Å (Pertlik, Acta Crystallographica C, 1986; COD 9007713). The relaxed volume is 4.3% smaller. In the measured cell, the relaxed fractional coordinates put every atom within 0.02 Å of its measured place."], "notes_on_the_results": {"notes": ["Relaxed CoCO₃: space group R-3c, 10 atoms in the primitive cell, 8.98 Å³ per atom, 4.40 g/cm³", "Neighbours: Co has 6 O at 2.07 Å [CoO₆ octahedron]. C has 3 O at 1.29 Å. O has 1 C at 1.29 Å and 2 Co at 2.07 Å. The shortest Co–Co distance is 3.61 Å.", "Formation energy: −1.124 eV per atom, from ferromagnetic hcp Co (space group P6_3/mmc), graphite (space group P6_3/mmc) and O₂ molecules.", "Magnetism: antiferromagnetic, with no net moment. Spins are opposed in 1/3 of the Co–Co pairs at 3.61 Å and in 2/3 at 4.61 Å. The spins form alternating (012) layers, 3.5 Å apart. The moments within atomic spheres, whose radii are about 0.4 of each atom's shortest bond and so grow with it, are Co ±2.42; O ±0.06 and 0.00 μB.", "This is the lowest state found from 11 collinear starts. On the structure relaxed from parallel spins, rougher runs with fewer k-points give the states these energies in meV per Co, by the share of Co–Co pairs that are opposed: this order (1/3 at 3.61 Å and 2/3 at 4.62 Å), −16.9; all at 3.61 Å and none at 4.62 Å, −14.9; half at 3.61 Å and 2/3 at 4.62 Å, −13.2; 2/3 at 3.61 Å and 2/3 at 4.62 Å, −9.7; parallel, 0. With each relaxed and with the full k-points, this state lies 17.9 meV per Co below parallel spins. The list leaves out further states, from −8.9 up.", "This order strains the crystal by up to 0.6% and shifts atoms by up to 0.01 Å, which is averaged out in the structure above. Before that averaging, Co has 6 O (2 at 2.05 and 4 at 2.08 Å).", "Band gap (PBEsol): none, or under 0.05 eV, as the valence and conduction bands touch or nearly do. The density of states at the Fermi level, averaged over about 0.1 eV, is 0.27 per eV per atom."]}, "run_times": {"this_calculation": ["PBEsol single point, 16 runs: from 2 s (10 atoms, 200 k-points, light settings) to 42 s (10 atoms, 11×11×11 k-mesh, spin-polarised) on 4 vCPUs, summing to 3.7 min.", "PBEsol single point (20 atoms, 490 k-points, spin-polarised): 30 s on 16 vCPUs (AMD EPYC).", "PBEsol relaxation, 5 runs (spin-polarised): from 16 s (10 atoms, 448 k-points, 5 steps) to 5.5 min (20 atoms, 490 k-points, 7 steps) on 16 vCPUs, summing to 9.3 min.", "PBEsol single point with band energies, 2 runs (20 atoms, 490 k-points, spin-polarised): 44 s (bands at 30 k-points) and 1.8 min (bands at 357 k-points) on 16 vCPUs.", "Together these used 3.5 vCPU-hours."]}}